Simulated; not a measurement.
{"formula": "Ba2Pd6AlP", "space_group": "R-3m", "property": "orbital make-up of the electronic states", "method": {"name": "r²SCAN, with Löwdin's projections of the states", "program": "our DFT code", "known_error": "In our tests on 61 crystals, our DFT code and VASP agreed within 0.05 eV on a centre and 1 point on a share nine times in ten, but another choice of orbitals often changes a share by 10 to 60% of itself, and typically moves a centre by 0.1 eV, or by 0.3 for an early metal's d and 0.7 for a metal's p."}, "notes": ["Our DFT code projects the states on free atoms' orbitals, made orthogonal by Löwdin's method, and our own script averages over energy, so counts and shares are approximate.", "A shell's centre is the mean energy of the middle 80% of its filled states, over all its element's atoms, and its marks are the means around their 10% and 90% points. Its count includes its share of the bonds, so a formally empty shell has one too.", "Energies are from the Fermi level, and states are counted down to −12 eV, or −17 for Ba 5p, Al 3p and P 3p. A shell may have gaps between its marks, so its centre is a mean and needn't be a level. Weight in a distant band can pull a mark far out, and the centre too.", "Densities of states are of both spins, and are converged to about 5%, except beside narrow peaks and in dips. Those at the Fermi level are averaged over about 0.1 eV, so beside a steep edge they take in its tail.", "The rest of the states lies in shells that aren't named, such as most elements' outer s, or in no orbital, as between the atoms. Most metals' empty p shells aren't projected on, so their neighbours' counts and shares take in part of that weight.", "The empty d shell of Ba is projected on for the shares, and not for the counts.", "The d shell of Ba is wide enough to take in part of the neighbours' states, so its weight at the Fermi level can be too high.", "These states are calculated without spin–orbit coupling, which would split Ba 5p."], "caution": "Some of these results are doubtful; see the notes after them.", "values": {"filled_shells": {"Ba 5p": {"electrons_per_atom": 6.0, "centre_eV": -13.38, "lower_mark_eV": -13.6, "upper_mark_eV": -12.9}, "Pd 4d": {"electrons_per_atom": 9.5, "centre_eV": -2.59, "lower_mark_eV": -4.3, "upper_mark_eV": -1.3}, "Al 3p": {"electrons_per_atom": 2.2, "centre_eV": -2.39, "lower_mark_eV": -4.9, "upper_mark_eV": -0.5}, "P 3p": {"electrons_per_atom": 3.9, "centre_eV": -3.79, "lower_mark_eV": -6.1, "upper_mark_eV": -0.3}}, "states_at_the_fermi_level_per_eV_per_atom": 0.1, "mean_states_per_eV_per_atom_in_ranges_from_the_fermi_level": {"−1.5 to 0 eV": 0.81, "−0.3 to 0 eV": 0.71, "0 to 0.3 eV": 0.041, "0 to 1.5 eV": 0.31}, "shares_at_the_fermi_level_percent": {"Pd 4d": 55, "P 3p": 16, "Ba 5d": 10, "Al 3p": 4, "the rest": 15}, "states_at_the_fermi_level_per_eV_per_atom_of_its_element": {"Ba 5d": 0.052, "Pd 4d": 0.094, "Al 3p": 0.036, "P 3p": 0.17}}, "structure": {"cell": {"a": 6.525, "c": 17.218}, "sites": [["Ba", "6c", 0, 0, 0.2841], ["Pd", "18h", 0.1398, 0.8602, 0.1138], ["Al", "3a", 0, 0, 0], ["P", "3b", 0, 0, 0.5]], "relaxed_in": "r²SCAN", "starting_structure": "a calculated one from the Alexandria database"}, "ground_state": {"method": "r²SCAN", "program": "our DFT code", "energy_above_hull_meV_per_atom": 40, "magnetic_order": "none"}, "notes_on_the_results": {"notes": ["Averaged over about 0.1 eV, the curve that gives the ranges' means has 0.441 at its own Fermi level, so the figures at the Fermi level depend much on how the states are smeared and sampled.", "Within 1.5 eV of the Fermi level the density of states, per eV and atom and averaged over about 0.1 eV, is highest (2.20) at the lower end of that range. Within 1.5 eV of the Fermi level it is lowest (0.042) at +0.15 eV.", "The remaining notes are on the crystal's structure and ground state.", "The ground state's bands, in r²SCAN, touch or overlap only slightly, and that functional can close a real gap."]}, "run_times": {"this_property": ["Our DFT code, r²SCAN single point with density of states, 2 runs (10 atoms, 7×7×7 k-mesh, 12×12×12 k-mesh for the density of states): 20 to 23 s each on 16 vCPUs (AMD EPYC).", "Of these, the runs added for the analysis of the shells (methods run: r²SCAN) used 5.3 vCPU-minutes.", "Of these, the runs added for the analysis of the Fermi level (methods run: r²SCAN) used 6.1 vCPU-minutes.", "A calculation may also rest on runs that weren't added for it."]}}